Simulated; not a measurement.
{"formula": "TaSeS2", "space_group": "Pnma", "property": "electric field gradients and quadrupole couplings", "method": {"name": "r²SCAN", "program": "dft", "known_error": "In our tests on 74 crystals, 83 quadrupole couplings of various elements lay typically 10% from the measured ones, and within 25% four times in five, though small ones can be far off."}, "notes": ["The gradients are for atoms at rest. Vzz is the tensor's principal value of largest size. A coupling is the size of eQVzz/h, for the isotope's tabulated quadrupole moment Q (Stone, IAEA, INDC(NDS)-0833, 2021). A site's number counts its element's sites in the structure's order.", "Spin–orbit coupling is left out, which can move the gradients at and beside Ta. In our tests it moved some heavy elements' by next to nothing, and Bi's in Bi₂Se₃ by over half."], "caution": "Some of these results are doubtful; see the notes after them.", "values": {"sites": {"Ta": {"Vzz_1e21_V_per_m2": -11.5, "asymmetry": 0.71, "isotope": "181Ta", "quadrupole_coupling_size_MHz": 880, "highest_NQR_line_MHz": 178}, "Se": {"Vzz_1e21_V_per_m2": 27.9, "asymmetry": 0.2}, "S1": {"Vzz_1e21_V_per_m2": 9.82, "asymmetry": 0.11, "Vzz_axis": "towards a neighbouring Se", "isotope": "33S", "quadrupole_coupling_size_MHz": 16.5, "highest_NQR_line_MHz": 8.25}, "S2": {"Vzz_1e21_V_per_m2": 1.22, "asymmetry": 0.03, "Vzz_axis": "along c", "isotope": "33S", "quadrupole_coupling_size_MHz": 2.05, "highest_NQR_line_MHz": 1.02}}}, "structure": {"cell": {"a": 10.714, "b": 3.364, "c": 10.05}, "sites": [["Ta", "4c", 0.0399, 0.25, 0.1748], ["Se", "4c", 0.3412, 0.25, 0.8252], ["S", "4c", 0.1032, 0.25, 0.728], ["S", "4c", 0.3773, 0.25, 0.5134]], "relaxed_in": "r²SCAN", "starting_structure": "a calculated one from the Alexandria database"}, "ground_state": {"method": "r²SCAN", "program": "dft", "energy_above_hull_meV_per_atom": 92, "magnetic_order": "none"}, "notes_on_the_results": {"notes": ["By Löwdin's projections, S1's p orbital along the axis of Vzz holds 1.33 electrons, and the two across it 1.53 each on average; S2's p orbital along the axis of Vzz holds 1.48 electrons, and the two across it 1.52 each on average. These counts move charge from anions to cations, so they compare only between sites with like neighbours, and to about 0.03 electron. In our tests such counts followed large changes of a gradient, but not always those of about 10%.", "At Ta and Se, a coarser mesh of k-points may change the gradient by up to a quarter, or by 0.04 × 10²¹ V/m² where it is small."]}, "run_times": {"this_property": ["r²SCAN single point with electric field gradients, 2 runs (16 atoms): 15 s (264 k-points) and 23 s (550 k-points) on 16 vCPUs (Intel Xeon).", "r²SCAN single point (16 atoms, 264 k-points): 9 s on 16 vCPUs (AMD EPYC).", "Together these used 13 vCPU-minutes."]}}